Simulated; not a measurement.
{"formula": "ScRh6Ir", "space_group": "Fm-3m", "property": "band gap", "method": {"name": "HSE06, without phonons or spin–orbit coupling", "program": "dft", "known_error": "In our tests HSE06 closed several narrow gaps, of up to 0.3 eV, and an optical one of 0.75 eV. A zero can also be false where the real crystal has a lower symmetry."}, "structure": {"cell": {"a": 7.684}, "sites": [["Sc", "4a", 0, 0, 0], ["Rh", "24d", 0, 0.25, 0.25], ["Ir", "4b", 0.5, 0.5, 0.5]], "relaxed_in": "r²SCAN", "starting_structure": "a calculated one from the Open Quantum Materials Database"}, "values": {"band_gap_eV": 0.0, "band_gap_with_spin_orbit_eV": null}, "ground_state": {"method": "r²SCAN", "program": "dft", "energy_above_hull_meV_per_atom": 0, "band_gap_eV": 0.0, "band_gap_with_spin_orbit_eV": 0.0, "magnetic_order": "none"}, "notes_on_the_results": {"notes": ["HSE06 with spin–orbit coupling wasn't run, since so plain a metal would have no gap with it either."]}, "run_times": {"this_property": ["HSE06 single point with band energies (8 atoms, 5×5×5 k-mesh, bands at 4 k-points): 18 s on 16 vCPUs (AMD EPYC)."]}}